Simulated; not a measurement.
{"film": "amorphous Ga–Zn oxide (Ga:Zn = 1:1)", "defect": "a proton", "series": "Protons in whole cells of amorphous In–Ga–Zn oxides, from film to film", "method": "Plane-wave PAW DFT in our DFT code, at the one k-point (¼, ¼, ¼) and at the film's own fixed lattice. r²SCAN found the structures, with the middle of a smooth cutoff at 330 eV in the searches and then at 540 eV. HSE06, DD-PBE0 and HISS are single points at those structures, at 510 eV. DD-PBE0 has 1/ε∞ = 0.306 of exact exchange, by the film's calculated ε∞, and HISS is a double range-separated hybrid. An even number of electrons was relaxed without spin, and then tested for a lower magnetic state in r²SCAN, but not in the hybrids. \"HSE06, relaxed\" has each structure converged again in HSE06. The search alone was at the k-point (½, ½, ½). A site is named by the metals about its O in the perfect film. The proton was relaxed from three starts on every O, and from more on the lower ones, with no anneal of the film. The hydride was relaxed in holes throughout the cell, and again about the lowest. A minimum or a hop wasn't kept if its atoms that move over 0.5 Å are 20 or more, and form a chain across the cell, and so join their own images. A glass can relax for good when it's disturbed. So at low or limiting minima the defect was undone and the film relaxed, and any gain of over 0.05 eV was added back there, and at each minimum that is nearer to that film than to the first. That test can miss a gain, so a low site may still owe some of its depth to one. It can also find a gain that a form hadn't taken, which puts that form too high. At −1, H was also searched throughout the cell as a hydroxyl beside two electrons that metals trap, mostly by drawing two metals together as the O between them made way. That search was at (¼, ¼, ¼), and passed over any form whose undoing left the glass itself lower. Each such form has its own correction for images. It had no hops, so how fast it arises is unknown. Hops between those minima were then tried in rounds, the likeliest to carry the flow first, by nudged elastic bands or from guessed saddles, and each saddle was converged and relaxed down both sides. It gets the lesser of their gains, and lies no lower than either. A converged elastic band also joins its own ends, at its top, and a low one that failed to was run longer, with twice the images. A band can step over a narrow saddle or a gain, or pass through a minimum or a hop that spans the cell, and so may join its ends too low. The search paired only minima whose O lie within 3.5 Å in the perfect film, and tried at most two hops between two O. But the film can shift two O together, so a last stage also allowed pairs whose O lie further apart, and any hop that was guessed to be low. It tried those that were likely to lower the way across, in up to six rounds. The long-range barrier is the top of the lowest way that was found from a site to its own periodic image, over the cell's lowest site, without the zero-point energy. The diffusivity D is that of one defect in equilibrium on the whole periodic network, as the mean of three axes. The search aims at the lowest way in any direction, so D is often that of one channel, which repeats from cell to cell. Rates are from harmonic transition-state theory with quantum modes and no thermal expansion, times Skodje and Truhlar's tunnelling factor for a parabolic barrier. A prefactor is one saddle's rate divided by exp(−barrier/kT), so it includes the zero-point energy, which the barrier leaves out. Every method's rate has r²SCAN's prefactor, in which any other mode within 15 cm⁻¹ of zero counts as 15. The modes are the whole cell's, at the search's settings. A site's share of the time includes its vibrations' free energy, and a rate from the lowest site counts only for that site's share. Only the sites and saddles that matter most were converged at 540 eV, and have their own hybrids and modes. The rest keep the search's energies, moved as those moved on average, though a hybrid can reorder them by a few tenths of an eV. A linear fit of ours, of the hybrids' energies to interatomic distances, then picked any further minima of charge +1 that a hybrid might put under the lowest, and up to three of those were converged too. One was passed over if it lay in another relaxed film, or if its own or a neighbour's undoing showed a gain in r²SCAN, or by that fit one of over half its depth in a hybrid. No value is the fit's. It also picked saddles to converge, where their assumed heights made a hybrid's way across seem too low or too high. A step's free energy is never taken as lower than that of either end. Where unconverged minima more than halved D in that way, the weightiest were converged too. A missed hop would make D too low, and a missed deeper site too high. A real film also has rarer and deeper sites than one cell, and other defects that trap, so fewer defects should move more slowly there. A formation energy has the Fermi level at the same method's conduction edge, with the atoms at rest, counts O from ½O₂ and H from ½H₂, and has Kumagai and Oba's correction for a charge's images, as the mean over the cell's converged structures at that charge. The level is the Fermi level at which the lowest forms that were found at the two charges tie, wherever they lie in the cell. It's counted from that edge, so one in the gap is negative. D at the edge is for the Fermi level at the conduction edge, if the proton freely becomes the cell's lowest hydride or, where that was searched, its lowest hydroxyl beside two trapped electrons, which are assumed not to move. It counts H's own three modes in each. A hydride can in fact hop, which may raise it by several decades where the (+1/−1) level is in the gap, while a lower form at −1 would lower it. In, Ga and Zn count as bonded to O within 2.65, 2.35 and 2.5 Å, and to H within 2.45, 2.2 and 2.25. A bond to O is broken or made if it passes that by 0.15 Å on both sides.", "film's_making": "The film is modelled by 8 cubic, periodic and stoichiometric cells of 162 atoms, with no surface and no hydrogen of their own. A learned potential cooled each from a melt, at 10 K/ps from 1,900 to 700 K, at no pressure. r²SCAN relaxed the cells to zero pressure, though a cube keeps a shear stress of about 1 GPa, and aged them: it put a vacancy (neutral, and +2) or a proton at each O, or a hydride beside each metal atom, relaxed, undid that and relaxed again, and kept any form that was over 0.04 eV lower with no O–O or metal–metal bond. A wider search can still find lower ones. A sputtered or ALD film isn't made so, and its structure may differ.", "known_errors": "In six cells of different compositions, r²SCAN's search went on with more starts at every O and about 70% more hops, but within its limits on which minima it pairs. That moved the barrier by at most 0.04 eV (3%), and D at 300 °C by at most 0.4 of a decade. An anneal by a learned potential, of 32 ps at up to 900 K, then led to a deeper site in two, by 0.12 and 0.18 eV (9 and 15% of the barrier, and about a decade in D), or in all six, by up to 0.5, if changes that span the cell count. In 14 cells the lowest site and the two weightiest saddles were converged again in a cell eight times as large, in r²SCAN at the lower cutoff and with no new search. The heights of 27 saddles moved by 0.12 eV (root mean square; 9% of the mean barrier), and by up to 0.3, while 1 didn't converge. None of those cells was of lowered density. Some of a site's depth in a hybrid may be a gain of the film's that r²SCAN lacks. The remaining tests were of single hops in such films. At the full cutoff and with opposite finite differences, 12 hops' r²SCAN prefactors moved by 0.08 of a decade (root mean square; 20%), but the harmonic approximation itself wasn't tested. At the same structures, 31 r²SCAN barriers differed in VASP by 0.05 eV (root mean square; 6%). Against the RPA at the same structures, 36 barriers of defects with H were on average 12% lower in r²SCAN, and 7 to 8% in HSE06 and DD-PBE0, while HISS's scattered by 12%. For 24 of bare vacancies, the root mean square difference was 5% in HSE06 and DD-PBE0, 10% in r²SCAN and 14% in HISS.", "lab_check": "For H⁺ in crystalline In₂O₃, HSE06's diffusivity at 450 °C was 6 times the measured one, within our bar of 30 times, but its activation energy was 44% (0.21 eV) too high, which misses our bar of 25%. In amorphous InGaZnO₄, HSE06's diffusivity (a geometric mean of eight cells) was off from four measured ones by a factor of 12 (from the logarithms' root mean square), within the bar of 30, being about 12 times too low at 100 °C and 19 times too high at 400. Its activation energy was 54% (0.44 eV) over the slope through those four, which misses the bar of 25%, and the other methods' were 46 to 68% over. The search was widened after the first comparison, in which HSE06 had a factor of 14 and 61%. The four are from one study, by way of a later paper's figure, of films rich in H whose ratio we took to be 1:1:1, and don't lie on one line: deuterium's slope up to 200 °C is 0.89 eV, and H's from 300 °C is 1.29. In crystalline ZnO, where we set no bar as measured slopes disagree, HSE06's diffusivity at 300 °C was about 85 times two measured ones, which traps may lower. Models of films' anneals and transistors' drift that were built on like calculations have missed their tests against measurements.", "cell": {"name": "cell 8", "atoms": "Ga36 Zn36 O90", "side_Å": 12.65, "film's_density_g/cm³": 5.17, "defects_per_cm³": "5e+20"}, "search": "408 relaxations and 378 tried hops (18 of them in the last stage) gave 353 minima and 311 saddles that were kept. Of those, 7 sites and 16 tops were converged at 540 eV and kept, which in r²SCAN at 300 °C have 87% of the defect's time and 83% of the resistance. The main ones are given.", "lowest_sites": [{"site": "O 133 (GaZn3)", "hydrogen": [{"nearest_O_Å": 0.979, "next_O_Å": 1.9, "between_those_O_Å": 2.86, "nearest_O's_metals": "Zn at 1.96 Å (4 O), Zn at 2.04 Å (4 O), Zn at 2.12 Å (4 O)", "Bader_charge_e": 0.6}], "film's_change": {"furthest_move": "Ga by 0.99 Å", "move_over_0.5_Å": "1 Ga and 1 O", "bonds_broken": "2 Ga–O and 1 Zn–O", "bonds_made": "1 Ga–O"}, "over_the_lowest_eV": {"r²SCAN": 0.0, "HSE06": 0.0, "DD-PBE0": 0.0, "HISS": 0.0, "HSE06, relaxed": 0.0}, "share_of_the_defect's_time_in_r²SCAN": {"100 °C": "44%", "400 °C": "17%"}}, {"site": "O 97 (Zn3)", "hydrogen": [{"nearest_O_Å": 0.985, "next_O_Å": 1.81, "between_those_O_Å": 2.71, "nearest_O's_metals": "Zn at 1.99 Å (4 O), Zn at 2.01 Å (4 O), Zn at 2.16 Å (5 O)", "Bader_charge_e": 0.61}], "film's_change": {"furthest_move": "Zn by 0.26 Å"}, "over_the_lowest_eV": {"r²SCAN": 0.07, "HSE06": 0.13, "DD-PBE0": 0.2, "HISS": 0.33, "HSE06, relaxed": 0.13}, "share_of_the_defect's_time_in_r²SCAN": {"100 °C": "35%", "400 °C": "22%"}}], "lowest_way_across_in_r²SCAN": {"steps": 30, "sites": "O 90 (GaZn2), O 127 (GaZn3), O 109 (Ga2Zn), O 96 (GaZn2), O 88 (GaZn3), O 143 (GaZn2), O 74 (Ga2Zn), O 150 (GaZn2), O 89 (GaZn3), O 97 (Zn3), O 159 (GaZn3), O 110 (Ga3Zn), O 111 (Ga2Zn), O 90 (GaZn2)"}, "limiting_steps": [{"step": "the proton moves to another O", "top": "a saddle", "sites": ["Ga2Zn", "GaZn2"], "H_moves_Å": 0.54, "film's_change": {"furthest_move": "Zn by 0.85 Å", "move_over_0.5_Å": "1 Zn and 1 Ga", "bonds_broken": "1 Zn–O", "bonds_made": "1 Ga–O and 1 Zn–O"}, "hydrogen": [{"nearest_O_Å": 1.087, "next_O_Å": 1.39, "between_those_O_Å": 2.47, "nearest_O's_metals": "Ga at 1.84 Å (4 O), Zn at 1.90 Å (4 O)", "Bader_charge_e": 0.62}], "atoms_within_3.5_Å_of_the_moving_H_xyz": "H 0.00 0.00 0.00; O -0.64 0.48 0.74; O 0.92 -0.56 -0.88; Zn 0.77 1.20 1.77; Zn 0.36 0.70 -2.24; Ga 0.39 -2.28 -0.67; Ga -2.01 1.47 0.01; O 0.16 -2.40 1.17; O -1.51 1.60 -1.78; Zn -1.67 -2.13 1.56; O -1.17 -2.69 -1.56; O 2.11 1.48 -2.30", "imaginary_wavenumber_cm⁻¹": 94, "over_the_lowest_site_eV": {"r²SCAN": 1.09, "HSE06": 1.1, "DD-PBE0": 1.15, "HISS": 1.26, "HSE06, relaxed": 1.1}, "prefactor_from_r²SCAN's_lowest_site_THz": {"100 °C": 150.0, "200 °C": 84.0, "300 °C": 58.0, "400 °C": 45.0}, "share_of_the_network's_resistance_in_r²SCAN": {"100 °C": "52%", "400 °C": "36%"}}, {"step": "the proton moves to another O", "top": "a saddle", "sites": ["Ga2Zn", "Ga2Zn"], "H_moves_Å": 1.41, "film's_change": {"furthest_move": "Zn by 0.93 Å", "move_over_0.5_Å": "1 Zn, 1 O and 1 Ga", "bonds_broken": "2 Ga–O and 1 Zn–O", "bonds_made": "1 Zn–O"}, "hydrogen": [{"nearest_O_Å": 1.127, "next_O_Å": 1.31, "between_those_O_Å": 2.36, "nearest_O's_metals": "Ga at 1.90 Å (5 O), Zn at 2.06 Å (4 O), Ga at 2.10 Å (5 O)", "Bader_charge_e": 0.61}], "atoms_within_3.5_Å_of_the_moving_H_xyz": "H 0.00 0.00 0.00; O -0.78 -0.66 0.48; O 1.22 0.50 -0.03; Ga 0.76 -1.04 1.52; Ga 0.59 2.22 -0.17; Zn -2.12 -0.56 -1.08; O -0.61 1.93 -1.53; Zn 2.07 -0.18 -1.61; O -0.10 2.56 1.52; O 2.40 -1.74 1.12; Ga -2.04 -1.93 1.58; O -1.53 -0.42 -2.83; O 1.43 0.02 2.93; O -0.38 -2.31 2.38; O -3.20 0.91 -0.41; Ga -0.42 1.10 -3.22", "imaginary_wavenumber_cm⁻¹": 508, "over_the_lowest_site_eV": {"r²SCAN": 1.17, "HSE06": 1.2, "DD-PBE0": 1.25, "HISS": 1.33, "HSE06, relaxed": 1.2}, "prefactor_from_r²SCAN's_lowest_site_THz": {"100 °C": 2200.0, "200 °C": 930.0, "300 °C": 550.0, "400 °C": 390.0}, "share_of_the_network's_resistance_in_r²SCAN": {"100 °C": "17%", "400 °C": "3%"}, "sets_the_barrier_in": ["HSE06", "HSE06, relaxed"]}, {"step": "the proton turns on its O", "top": "a saddle", "sites": ["GaZn2"], "H_moves_Å": 2.51, "film's_change": {"furthest_move": "O by 0.56 Å", "move_over_0.5_Å": "1 O"}, "hydrogen": [{"nearest_O_Å": 0.97, "next_O_Å": 1.92, "between_those_O_Å": 2.87, "nearest_O's_metals": "Zn at 1.93 Å (4 O), Zn at 1.93 Å (4 O)", "Bader_charge_e": 0.56}], "atoms_within_3.5_Å_of_the_moving_H_xyz": "H 0.00 0.00 0.00; O 0.24 0.39 -0.85; O 0.03 -0.92 1.69; Zn 1.48 -1.05 -1.19; Ga -1.05 0.57 1.86; Zn -1.30 0.42 -2.03; O -1.83 1.89 0.75; O 2.70 -1.25 0.45; Ga 1.83 -1.36 2.06; O 2.62 1.52 0.85; O -2.29 -1.30 -1.87; Ga -1.12 3.06 -0.55; O 0.04 1.58 2.91; O 0.47 3.34 0.30; O 0.89 -2.69 -1.95", "imaginary_wavenumber_cm⁻¹": 114, "over_the_lowest_site_eV": {"r²SCAN": 1.17, "HSE06": 1.19, "DD-PBE0": 1.22, "HISS": 1.29, "HSE06, relaxed": 1.19}, "prefactor_from_r²SCAN's_lowest_site_THz": {"100 °C": 39.0, "200 °C": 37.0, "300 °C": 35.0, "400 °C": 35.0}, "share_of_the_network's_resistance_in_r²SCAN": {"100 °C": "5%", "400 °C": "17%"}, "sets_the_barrier_in": ["r²SCAN"]}, {"step": "the proton turns on its O", "top": "a saddle", "sites": ["GaZn2"], "H_moves_Å": 2.03, "film's_change": {"furthest_move": "Zn by 1.07 Å", "move_over_0.5_Å": "1 Zn and 1 O", "bonds_broken": "1 Zn–O", "bonds_made": "1 Zn–O"}, "hydrogen": [{"nearest_O_Å": 0.979, "next_O_Å": 2.02, "between_those_O_Å": 2.92, "nearest_O's_metals": "Ga at 1.88 Å (4 O), Zn at 1.97 Å (4 O)", "Bader_charge_e": 0.57}], "atoms_within_3.5_Å_of_the_moving_H_xyz": "H 0.00 0.00 0.00; O 0.01 -0.91 -0.35; O -0.68 1.41 1.28; Ga -1.28 -0.50 -1.66; Zn 0.45 -1.55 1.46; Zn 1.17 1.89 0.58; O 2.04 0.91 -0.86; O -0.51 1.00 -2.44; O -2.76 -0.30 -0.57; Ga 1.35 1.29 -2.49; Ga -1.34 2.95 0.45; O -1.18 -2.38 2.03; O 0.26 3.36 -0.28; O 1.33 -0.74 3.05", "imaginary_wavenumber_cm⁻¹": 381, "over_the_lowest_site_eV": {"r²SCAN": 1.28, "HSE06": 1.33, "DD-PBE0": 1.38, "HISS": 1.48, "HSE06, relaxed": 1.34}, "prefactor_from_r²SCAN's_lowest_site_THz": {"100 °C": 35.0, "200 °C": 31.0, "300 °C": 30.0, "400 °C": 29.0}, "share_of_the_network's_resistance_in_r²SCAN": {"100 °C": "0%", "400 °C": "2%"}, "sets_the_barrier_in": ["HISS"]}, {"step": "the proton moves to another O", "top": "a saddle", "sites": ["GaZn3", "Ga2Zn"], "H_moves_Å": 1.03, "film's_change": {"furthest_move": "O by 0.51 Å", "move_over_0.5_Å": "1 O", "bonds_made": "1 Zn–O"}, "hydrogen": [{"nearest_O_Å": 1.231, "next_O_Å": 1.26, "between_those_O_Å": 2.49, "nearest_O's_metals": "Ga at 1.90 Å (4 O), Ga at 2.05 Å (5 O), Zn at 2.12 Å (4 O)", "Bader_charge_e": 0.61}], "atoms_within_3.5_Å_of_the_moving_H_xyz": "H 0.00 0.00 0.00; O -0.06 0.43 1.15; O 0.05 -0.32 -1.22; Ga -1.67 0.08 -1.85; Ga 1.77 1.35 1.18; Ga -0.95 -0.86 2.22; Zn -1.14 2.22 0.79; O -2.16 1.36 -0.66; Zn 1.18 1.26 -2.00; Zn 0.21 -2.36 -1.55; O 2.46 1.33 -0.57; O -2.56 -1.16 1.38; O 0.62 2.97 0.81; O 0.20 -2.29 2.18; O 2.62 -0.23 1.78; O -2.53 -1.48 -1.84; O 1.54 -3.11 -0.31", "imaginary_wavenumber_cm⁻¹": 958, "over_the_lowest_site_eV": {"r²SCAN": 1.07, "HSE06": 1.18, "DD-PBE0": 1.31, "HISS": 1.54, "HSE06, relaxed": 1.19}, "prefactor_from_r²SCAN's_lowest_site_THz": {"100 °C": 3900.0, "200 °C": 1100.0, "300 °C": 510.0, "400 °C": 310.0}, "share_of_the_network's_resistance_in_r²SCAN": {"100 °C": "0%", "400 °C": "0%"}, "sets_the_barrier_in": ["DD-PBE0"]}], "long-range_barrier_eV": {"r²SCAN": 1.17, "HSE06": 1.2, "DD-PBE0": 1.31, "HISS": 1.48, "HSE06, relaxed": 1.2}, "its_range_across_methods": {"eV": 0.31, "percent_of_their_mean": 24}, "that_barrier_plus_the_lowest_site's_formation_energy_eV": {"r²SCAN": 0.48, "HSE06": 0.71, "DD-PBE0": 1.27, "HISS": 1.16, "HSE06, relaxed": 0.73}, "level_(+1/−1)_between_the_lowest_forms,_with_H⁻_alone_at_−1,_from_the_conduction_edge_eV": {"r²SCAN": 0.66, "HSE06": 0.46, "DD-PBE0": -0.03, "HISS": 0.19, "HSE06, relaxed": 0.44}, "that_level_with_the_lower_of_H⁻_and_a_hydroxyl_beside_two_trapped_electrons_eV": {"r²SCAN": 0.64, "HSE06": 0.46, "DD-PBE0": -0.03, "HISS": 0.19, "HSE06, relaxed": 0.44}, "methods_agree_on_that_one's_sign": false, "diffusivity": {"100 °C": {"log10_of_D_in_cm²/s": {"r²SCAN": -15.5, "HSE06": -15.6, "DD-PBE0": -16.4, "HISS": -18.7, "HSE06, relaxed": -15.6}, "range_in_decades": 3.2, "log10_of_D_at_the_edge": {"r²SCAN": -15.5, "HSE06": -15.6, "DD-PBE0": -19.0, "HISS": -18.7, "HSE06, relaxed": -15.6}, "proton's_over_deuteron's_in_r²SCAN": 2.2}, "200 °C": {"log10_of_D_in_cm²/s": {"r²SCAN": -12.7, "HSE06": -12.7, "DD-PBE0": -13.3, "HISS": -14.9, "HSE06, relaxed": -12.7}, "range_in_decades": 2.2, "log10_of_D_at_the_edge": {"r²SCAN": -12.7, "HSE06": -12.7, "DD-PBE0": -15.3, "HISS": -14.9, "HSE06, relaxed": -12.7}, "proton's_over_deuteron's_in_r²SCAN": 1.7}, "300 °C": {"log10_of_D_in_cm²/s": {"r²SCAN": -10.9, "HSE06": -10.9, "DD-PBE0": -11.2, "HISS": -12.4, "HSE06, relaxed": -10.9}, "range_in_decades": 1.6, "log10_of_D_at_the_edge": {"r²SCAN": -10.9, "HSE06": -10.9, "HISS": -12.4, "HSE06, relaxed": -10.9}, "proton's_over_deuteron's_in_r²SCAN": 1.5}, "400 °C": {"log10_of_D_in_cm²/s": {"r²SCAN": -9.6, "HSE06": -9.6, "DD-PBE0": -9.8, "HISS": -10.8, "HSE06, relaxed": -9.6}, "range_in_decades": 1.1, "log10_of_D_at_the_edge": {"r²SCAN": -9.6, "HSE06": -9.6, "DD-PBE0": -11.1, "HISS": -10.8, "HSE06, relaxed": -9.6}, "proton's_over_deuteron's_in_r²SCAN": 1.4}}, "Arrhenius_fit_of_D": {"activation_energy_eV": {"r²SCAN": 0.97, "HSE06": 1.0, "DD-PBE0": 1.09, "HISS": 1.32, "HSE06, relaxed": 1.0}, "log10_of_D0_in_cm²/s": {"r²SCAN": -2.3, "HSE06": -2.1, "DD-PBE0": -1.6, "HISS": -0.9, "HSE06, relaxed": -2.1}}, "notes": ["The defect was undone at 68 minima of charge +1, and gains of up to 0.07 eV were added back at 31 of all 353."], "run_times": ["rough r²SCAN relaxations of a search, in our DFT code, 71 runs (162 atoms): 37 to 323 s each on 4 vCPUs (AMD EPYC, Intel Xeon).", "rough r²SCAN searches for saddles, from guesses or nudged elastic bands, with their descents, in our DFT code, 357 runs (163 atoms): 84 to 4,926 s each on 4 vCPUs (AMD EPYC, Intel Xeon).", "rough r²SCAN nudged elastic bands with twice the images, and their saddles and descents, in our DFT code, 3 runs (163 atoms): 517 to 1,386 s each on 8 vCPUs (AMD EPYC, Intel Xeon).", "rough r²SCAN searches for saddles, from guesses or nudged elastic bands, with their descents, in our DFT code, 18 runs (163 atoms): 205 to 921 s each on 8 vCPUs (AMD EPYC, Intel Xeon).", "rough r²SCAN relaxations of a search, in our DFT code, 3 runs (162 atoms): 41 to 148 s each on 8 vCPUs (AMD EPYC, Intel Xeon).", "r²SCAN relaxation and single point, in our DFT code, 7 runs (163 atoms): 142 to 494 s each on 8 vCPUs (AMD EPYC, Intel Xeon).", "single points in HSE06, DD-PBE0, HISS, with the search for lower states, in our DFT code, 23 runs (163 atoms): 36 to 82 s each on one H100.", "HSE06 relaxation and single point, in our DFT code, 7 runs (163 atoms): 22 to 33 s each on one H100.", "the whole cell's rough r²SCAN force constants, by finite differences, in our DFT code, 23 runs (163 atoms): 112 to 156 s each on one H100.", "r²SCAN saddle search and single point, in our DFT code, 16 runs (163 atoms): 201 to 776 s each on 8 vCPUs (AMD EPYC, Intel Xeon).", "HSE06 saddle search and single point, in our DFT code, 16 runs (163 atoms): 24 to 42 s each on one H100.", "the molecule H₂ in each method, in our DFT code (2 atoms): 50 s on one H200."]}